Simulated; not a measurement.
{"formula": "Li7USe6", "space_group": "R3", "property": "refractive index and optical absorption", "method": {"name": "r²SCAN by independent particles, moved to HSE06's gap, without excitons, local fields, phonons or spin–orbit coupling", "program": "dft", "known_error": "We have no test on magnets, and in our tests on 54 other crystals with direct gaps over 1.2 eV, it missed the refractive index measured below the gap by 3% on average."}, "notes": ["In a magnet one shift for all transitions is crude, and those within an ion's own shell, which colour many such crystals, are missing. With uranium, spin–orbit coupling could lower the edge by anything from almost nothing to about 1.2 eV, and no value from this spectrum is corrected for that. If p, d or f levels of uranium form a band edge, spin–orbit coupling mixes them, which can brighten a weak or forbidden transition, though not one that parity forbids. r²SCAN misplaces the f levels of uranium, so the transitions from or to them are unreliable.", "Spin–orbit coupling, which is left out, splits a partly filled f shell, and may change the gap and this spectrum markedly.", "The onsets share the error of HSE06's gap. We have no test on such magnets, and in our tests on four magnetic dioxides of actinides HSE06 missed the measured gap by 0.3 eV on average.", "The remaining notes are on the crystal's structure and ground state.", "A partly filled 5f shell has several states in r²SCAN, and a calculation can end in one that is up to 0.1 eV per atom above the lowest, with another gap and another ranking of the magnetic orders.", "The ground state's moments on uranium are the spins alone, without the orbital moments that spin–orbit coupling brings. The real moments on uranium, and their order, may be quite different, or they may vanish.", "r²SCAN puts the filled 5f levels of uranium too high and the empty ones too low, so the real gap may be much wider than r²SCAN's.", "With spin–orbit coupling a gap in r²SCAN is usually too narrow, so it needn't be nearer the real one than the gap without.", "r²SCAN can choose the wrong magnetic order, or give one to a crystal that really has none."], "caution": "The crystal's structure or ground state is in some doubt; see the notes after the results.", "structure": {"cell": {"a": 7.283, "c": 19.572}, "sites": [["Li", "3a", 0, 0, 0], ["Li", "9b", 0.004, 0.7051, 0.5532], ["Li", "9b", 0.0072, 0.3638, 0.4567], ["U", "3a", 0, 0, 0.3383], ["Se", "9b", 0.0288, 0.6746, 0.0861], ["Se", "9b", 0.0357, 0.3415, 0.9238]], "relaxed_in": "r²SCAN", "starting_structure": "a calculated one from the Alexandria database"}, "values": {"refractive_index_at_long_wavelengths": 2.31, "electronic_permittivity": 5.33, "refractive_index_at_589_nm": 2.56, "refractive_index_at_589_nm_by_polarisation": {"across c": 2.52, "along c": 2.62}, "birefringence_at_long_wavelengths": 0.064, "birefringence_at_589_nm": 0.103, "abbe_number": null, "onset_of_direct_absorption_at_1_per_μm_eV": 2.56, "onset_above_band_gap_eV": 0.24, "onset_of_direct_absorption_at_10_per_μm_eV": 2.65, "direct_absorption_at_589_nm_per_μm": 0, "efficiency_of_an_ideal_solar_cell_0.5_μm_thick_by_direct_absorption_percent": 11.6}, "ground_state": {"method": "r²SCAN", "program": "dft", "energy_above_hull_meV_per_atom": 21, "magnetic_order": "antiferromagnetic"}, "notes_on_the_results": {"notes": ["Every transition is moved up by 0.89 eV, which makes the least direct gap 2.35 eV, as in HSE06. The band gap in HSE06 is 2.32 eV, and without phonons nothing is absorbed between the two.", "The transition across r²SCAN's least direct gap is forbidden or nearly so: its Kane energy 2|p|²/m is under 0.01 eV. The first transition at that point whose mean Kane energy is 1 eV or more lies 2.71 eV higher.", "The polarisations' onsets lie close together: their spread, from where one reaches 1 per μm to where all do, is 0.02 eV.", "Up to 9 eV, the mean ε₂, smoothed by 0.1 eV, has peaks of 4.2 at 3.2 eV, 5.7 at 5.5 eV and 7.0 at 8.0 eV.", "The mean index rises by 0.4835 from 656 to 486 nm, for an Abbe number of 3.2, which doesn't count, since the crystal absorbs at or near those wavelengths.", "Sunlight (AM1.5G) offers 8.6 mA/cm² above the band gap of 2.32 eV, of which a film 500 nm thick on a mirror, with no reflection at its front, absorbs 6.3. With only the radiative loss of a perfect absorber with that gap, a film's efficiency would be 11.6%.", "The remaining notes are on the crystal's structure and ground state.", "The ground state's band edges weren't searched for again with spin–orbit coupling, so its gap with that may be too wide."]}, "run_times": {"this_property": ["HSE06 single point with band energies (28 atoms, 16 k-points, bands at 3 k-points, spin-polarised): 13 min on 16 vCPUs (Intel Xeon).", "HSE06 single point with band energies (28 atoms, 16 k-points, bands at 3 k-points, spin-polarised): 3.9 min on 32 vCPUs (Intel Xeon).", "PBEsol+U single point, 2 runs (28 atoms, 4 k-points, spin-polarised): 14 to 49 s each on 4 vCPUs (Intel Xeon).", "PBEsol+U search for the lowest filling of the orbitals (28 atoms, 4 k-points, spin-polarised, light settings): 2.0 min on 4 vCPUs (Intel Xeon).", "r²SCAN single point with independent-particle optics, 2 runs (28 atoms, 64 k-points, spin-polarised): 85 s (1 k-point for the optics, 64 empty bands) and 18 min (137 empty bands, k·p interpolation between the k-points) on 16 vCPUs (Intel Xeon).", "Together these used 11 vCPU-hours."]}}